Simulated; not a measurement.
{"material": "amorphous ZrO₂", "defect": "Sn in place of Zr", "method": "These results are calculated by density functional theory, in the hybrid HSE06 unless a key names another functional. The film is modelled by 6 periodic cells, with no surface, which were chosen from 12 for a low energy and a wide gap. First the learned potential PET-MAD-S 1.6 quenched them from the melt at about 70 K/ps, with springs to keep hot anions from pairing. r²SCAN then aged each by keeping whichever of over 100 local disturbances lowered it, and r²SCAN+rVV10 relaxed it to zero stress. Plain r²SCAN then relaxed its atoms once more. Each site is a random Zr atom of a cell. The film only relaxes about the defect, and isn't melted or annealed with it, so an impurity that was there during growth may be bonded otherwise. Our plane-wave PAW DFT code relaxed each charge at fixed volume and spin, first in r²SCAN (500 eV) from distorted starts and from the neighbouring charges' structures, and then in HSE06 (450 eV) from the best of those, at Γ. Spin–orbit coupling and zero-point motion are left out. Charged cells have Kumagai and Oba's correction, and vertical levels that of Gake et al., both in our own code, with the film's dielectric constants from perturbation theory in r²SCAN, at Γ in one to three of its cells.", "known_error": "In our tests, mostly on vacancies, H and main-group guests in oxides and nitrides, a site's thermodynamic level in HSE06 moved by 0.05 eV in VASP at the same structures (root mean square), by 0.2 in a cell four times as large, and by 0.2 with 60% more starts, which moved a mean of six sites by 0.1. Most hardly moved, and a few by 1 eV or more. Those starts moved HSE06's vertical levels by 0.4 eV, and formation energies in both HSE06 and r²SCAN by 0.2, apart from two sites in Si₃N₄. Where we compared them, HSE06's gaps of such cells lay from about 1.5 eV under measured ones (SiO₂ and AlN) to about 1 over (Nb₂O₅), so whether a level near an edge is in a real film's gap isn't settled.", "check_against_measurements": "In HSE06, eleven vertical levels in amorphous oxides were 0.9 eV from measured absorption, photoemission and detrapping energies (root mean square), which misses our bar of 0.6, though an absorption also has the attraction that these leave out. The error in a change was 1.2 eV, against 2.1 for predicting none. HSE06's thermodynamic levels in two silicate glasses failed against redox potentials in melts: under 80% of pairs were in order, and changes were worse than predicting none. A melt compensates each charge and these cells don't, and the errors follow the defect's charge, by about 1 eV for each unit.", "definitions": "A level is the Fermi level at which two relaxed charges are equal in energy, whatever barrier lies between them. A vertical level keeps the atoms of its first charge, and has no attraction between electron and hole. Each method's edges are its own highest filled and lowest empty levels of the same cell with nothing added. They can be tail states, and they and the film's own traps can lie on the miscoordinated atoms that a fast quench leaves. U is the level at which a charge gains an electron less that at which it loses one. It is given only at sites where every carrier is on or beside the defect, and the spin on the Sn changes in both steps with no bond between anions made or broken, so its mean needn't be the difference of the mean levels. A carrier counts as spread if under about half of it lies in a sphere of 15 atoms' volume. So small a cell can't hold a shallow, hydrogen-like state. A state with no unpaired electron is spin-restricted. Each method has its own state of each charge, which is the lowest that it found, except that one with a spread carrier has to be 0.7 eV lower to count, and one with a carrier trapped elsewhere 0.5 eV. Charges that weren't tried can be lower, as the film itself can trap further carriers. A bond is any contact within 0.45 Å of the covalent radii's sum that no third atom bridges at over 80°. Formation energies have the Fermi level at the method's own valence edge, and exchange atoms with grey Sn and ω-Zr. They leave out what the glass itself gained, where undoing the defect shows a gain. If the Sn held all the change, its formal valence would be the charge plus 4. An atom's spin or share is that in its Voronoi cell.", "charges_tried": ["+1", "0", "−1", "−2"], "site": "5 of 6", "place_angstrom": [3.07, 7.94, 0.08], "bonds_of_the_Zr_that_was_there_in_r2scan": "O at 2.00, O at 2.04, O at 2.12, O at 2.13, O at 2.15, O at 2.19 Å", "the_host_cells_atoms_by_number_of_bonds_in_r2scan": {"O": {"2": 2, "3": 42, "4": 27, "5": 1}, "Zr": {"5": 1, "6": 13, "7": 16, "8": 6}}, "structure_before_relaxing_made_from_the_r2scan_host": {"lattice_angstrom": [[11.204, 0.225, 0.148], [0.222, 10.818, -0.21], [0.147, -0.21, 11.094]], "positions_angstrom": {"O1": [10.89, 10.2, 6.5], "O2": [0.36, 4.47, 8.98], "O3": [2.7, 1.7, 4.26], "O4": [1.97, 10.28, 7.81], "O5": [10.08, 2.82, 10.54], "O6": [5.48, 2.83, 4.78], "O7": [5.04, 0.45, 3.21], "O8": [6.17, 8.89, 4.09], "O9": [1.92, 9.09, 10.5], "O10": [4.14, 3.15, 9.76], "O11": [0.84, 1.11, 2.37], "O12": [7.77, 1.85, 2.73], "O13": [2.63, 1.55, 0.39], "O14": [1.19, 3.8, 0.32], "O15": [4.67, 7.08, 9.78], "O16": [3.24, 2.9, 6.46], "O17": [1.28, 7.68, 4.29], "O18": [2.52, 5.21, 7.84], "O19": [7.47, 0.06, 6.06], "O20": [2.7, 5.44, 1.47], "O21": [10.28, 1.81, 4.56], "O22": [6.87, 7.38, 0.7], "O23": [0.3, 4.13, 6.04], "O24": [10.19, 2.56, 7.76], "O25": [10.8, 9.93, 1.43], "O26": [4.38, 7.54, 1.71], "O27": [7.12, 6.85, 3.22], "O28": [11.03, 7.25, 10.78], "O29": [4.79, 0.23, 5.97], "O30": [9.69, 4.94, 4.52], "O31": [9.7, 10.87, 9.05], "O32": [9.7, 5.46, 0.85], "O33": [10.07, 2.91, 2.05], "O34": [9.14, 7.84, 1.9], "O35": [2.51, 10.11, 5.38], "O36": [2.15, 5.13, 4.26], "O37": [9.0, 8.88, 10.55], "O38": [9.23, 0.97, 0.76], "O39": [6.36, 2.26, 7.9], "O40": [8.51, 8.19, 6.68], "O41": [6.8, 10.05, 9.03], "O42": [8.43, 10.26, 3.4], "O43": [9.81, 7.74, 4.38], "O44": [4.18, 0.34, 8.48], "O45": [7.2, 5.64, 5.64], "O46": [0.42, 6.78, 6.59], "O47": [3.89, 7.79, 4.62], "O48": [4.35, 9.53, 10.66], "O49": [1.83, 1.82, 8.64], "O50": [10.95, 10.18, 3.94], "O51": [1.6, 7.66, 1.62], "O52": [2.91, 10.03, 2.82], "O53": [8.48, 4.42, 7.31], "O54": [7.82, 2.66, 5.45], "O55": [4.72, 5.53, 3.45], "O56": [4.66, 5.13, 5.95], "O57": [5.74, 7.42, 6.9], "O58": [7.32, 7.23, 9.29], "O59": [0.99, 1.46, 6.32], "O60": [2.79, 7.69, 7.61], "O61": [0.53, 0.34, 10.2], "O62": [7.14, 1.96, 10.75], "O63": [0.31, 8.46, 8.47], "O64": [6.81, 9.99, 0.74], "O65": [9.6, 6.25, 8.82], "O66": [7.54, 4.67, 2.09], "O67": [2.15, 6.25, 10.26], "O68": [5.98, 4.94, 8.21], "O69": [3.77, 3.03, 2.38], "O70": [11.19, 6.23, 2.79], "O71": [7.97, 4.44, 10.28], "O72": [5.27, 4.54, 0.44], "Zr73": [6.42, 3.89, 6.37], "Zr74": [6.74, 1.24, 4.27], "Zr75": [5.82, 5.89, 1.76], "Zr76": [6.13, 8.51, 10.31], "Zr77": [9.62, 4.12, 9.04], "Zr78": [8.42, 3.24, 0.89], "Zr79": [3.2, 1.03, 2.34], "Zr80": [0.26, 2.06, 0.53], "Zr81": [7.96, 0.06, 10.62], "Zr82": [11.11, 0.8, 8.26], "Zr83": [11.08, 8.49, 2.81], "Zr84": [0.84, 6.49, 8.65], "Zr85": [8.92, 6.85, 10.73], "Zr86": [10.99, 9.47, 10.43], "Zr87": [6.07, 3.49, 9.68], "Zr88": [9.68, 0.8, 2.75], "Zr89": [4.27, 6.28, 7.85], "Zr90": [3.67, 3.69, 4.51], "Zr91": [6.09, 0.3, 7.6], "Zr92": [0.67, 5.75, 0.69], "Zr93": [7.34, 8.83, 2.36], "Zr94": [0.93, 0.61, 4.47], "Zr95": [1.55, 3.49, 7.53], "Zr96": [9.26, 9.5, 5.44], "Zr97": [7.84, 6.55, 7.5], "Zr98": [3.29, 3.73, 0.51], "Zr99": [2.96, 0.88, 6.88], "Zr100": [2.69, -0.08, 9.9], "Zr101": [9.7, 3.31, 5.79], "Zr102": [1.42, 8.63, 6.53], "Zr103": [9.01, 5.92, 2.86], "Zr104": [5.75, 6.85, 4.9], "Zr105": [2.85, 6.77, 3.14], "Zr106": [4.32, 9.78, 4.24], "Zr107": [0.25, 5.83, 4.84], "Sn108": [3.07, 7.94, 0.08]}}, "gap_in_hse06_ev": 5.26, "gap_in_r2scan_ev": 4.09, "levels": [{"charges": "+1/0", "above_valence_edge_in_hse06_ev": 1.0, "below_conduction_edge_in_hse06_ev": 4.26, "above_valence_edge_in_r2scan_ev": 0.35, "notes_on_hse06": ["Here a carrier lies mainly on the film's atoms beyond the defect's first neighbours at charge +1, in a trap that the film has anyway or that the defect made."]}, {"charges": "0/−1", "above_valence_edge_in_hse06_ev": 4.5, "below_conduction_edge_in_hse06_ev": 0.76, "above_valence_edge_in_r2scan_ev": 3.62}, {"charges": "−1/−2", "above_valence_edge_in_hse06_ev": 3.17, "below_conduction_edge_in_hse06_ev": 2.09, "above_valence_edge_in_r2scan_ev": 2.29}, {"charges": "0/−2", "above_valence_edge_in_hse06_ev": 3.84, "below_conduction_edge_in_hse06_ev": 1.42, "above_valence_edge_in_r2scan_ev": 2.96}], "vertical_levels": [{"from_charge": "−1", "to_charge": "0", "above_valence_edge_in_hse06_ev": 2.73, "below_conduction_edge_in_hse06_ev": 2.53}, {"from_charge": "−1", "to_charge": "−2", "above_valence_edge_in_hse06_ev": 4.78, "below_conduction_edge_in_hse06_ev": 0.48}, {"from_charge": "−2", "to_charge": "−1", "above_valence_edge_in_hse06_ev": 1.75, "below_conduction_edge_in_hse06_ev": 3.51}], "u_by_charge_in_hse06_ev": {"−1": -1.33}, "states_in_hse06": [{"charge": "+1", "unpaired_electrons": 1, "carriers": "some trapped elsewhere in the film", "lowest_of_the_charges_tried_at_fermi_levels": "below 1.00 eV", "formation_energy_in_r2scan_ev": 5.51, "correction_included_in_hse06_ev": 0.06, "bonds_of_the_added_Sn": "O at 2.02, O at 2.03, O at 2.04, O at 2.08, O at 2.12, O at 2.14 Å", "atoms_with_most_spin": [{"atom": "O63", "spin": 0.75, "from_the_added_atom_angstrom": 4.0, "bonds": "Zr at 2.17, Zr at 2.19, Zr at 2.29 Å"}, {"atom": "O9", "spin": 0.19, "from_the_added_atom_angstrom": 2.0, "bonds": "Sn at 2.02, Zr at 2.16, Zr at 2.16 Å"}], "other_minima": [{"uncorrected_energy_over_this_in_hse06_ev": 0.24, "unpaired_electrons": 1}], "unpaired_electrons_tried_in_either_method": [1], "starts": {"HSE06": 3, "r²SCAN": 9}, "largest_force_ev_per_angstrom": 0.027, "relaxed_positions_of_atoms_that_moved_over_0.15_angstrom": {"O9": [1.88, 8.92, 10.18], "O20": [2.57, 5.33, 1.61], "O26": [4.3, 7.43, 1.57], "O48": [4.23, 9.56, 10.82], "O67": [2.22, 6.12, 10.34], "Zr84": [1.01, 6.44, 8.66]}}, {"charge": "0", "unpaired_electrons": 0, "lowest_of_the_charges_tried_at_fermi_levels": "above 1.00 eV and below 3.84 eV", "formation_energy_in_r2scan_ev": 5.86, "bonds_of_the_added_Sn": "O at 1.97, O at 2.03, O at 2.04, O at 2.08, O at 2.14, O at 2.20 Å", "other_minima": [{"uncorrected_energy_over_this_in_hse06_ev": 0.12, "unpaired_electrons": 0}], "unpaired_electrons_tried_in_either_method": [0], "starts": {"HSE06": 2, "r²SCAN": 9}, "largest_force_ev_per_angstrom": 0.028, "relaxed_positions_of_atoms_that_moved_over_0.15_angstrom": {"O20": [2.59, 5.34, 1.58], "O26": [4.31, 7.45, 1.59]}}, {"charge": "−1", "unpaired_electrons": 1, "carriers": "on or beside the defect", "formation_energy_in_r2scan_ev": 9.48, "correction_included_in_hse06_ev": 0.05, "bonds_of_the_added_Sn": "O at 2.01, O at 2.04, O at 2.14, O at 2.22, O at 2.22 Å", "atoms_with_most_spin": [{"atom": "Sn108", "spin": 0.33}, {"atom": "O26", "spin": 0.17, "from_the_added_atom_angstrom": 2.2, "bonds": "Zr at 2.12, Zr at 2.16, Sn at 2.22 Å"}, {"atom": "O15", "spin": 0.13, "from_the_added_atom_angstrom": 2.2, "bonds": "Zr at 2.01, Zr at 2.12, Sn at 2.22 Å"}], "unpaired_electrons_tried_in_either_method": [1], "starts": {"HSE06": 1, "r²SCAN": 13}, "largest_force_ev_per_angstrom": 0.023, "relaxed_positions_of_atoms_that_moved_over_0.15_angstrom": {"O2": [0.34, 4.57, 8.82], "O3": [2.71, 1.81, 4.03], "O7": [5.26, 0.31, 3.21], "O9": [2.12, 9.22, 10.42], "O10": [4.23, 2.71, 9.97], "O11": [0.51, 1.06, 2.3], "O13": [2.36, 1.66, 0.5], "O15": [4.62, 7.47, 9.53], "O20": [2.58, 5.29, 1.65], "O26": [4.39, 7.42, 1.86], "O33": [10.03, 3.1, 2.02], "O37": [9.15, 8.94, 10.53], "O48": [4.5, 10.39, 11.03], "O52": [3.03, 10.19, 2.71], "O58": [7.28, 7.39, 9.35], "O65": [9.44, 6.25, 8.88], "O67": [2.28, 6.21, 10.35], "O69": [4.06, 2.86, 2.15], "O72": [5.09, 4.78, 0.23], "Zr79": [3.74, 0.8, 1.91], "Zr84": [1.03, 6.51, 8.65], "Zr86": [11.14, 9.48, 10.42], "Zr94": [1.05, 0.7, 4.27], "Zr100": [2.72, 0.17, 9.92]}}, {"charge": "−2", "unpaired_electrons": 0, "carriers": "on or beside the defect", "lowest_of_the_charges_tried_at_fermi_levels": "above 3.84 eV", "formation_energy_in_r2scan_ev": 11.77, "correction_included_in_hse06_ev": 0.22, "bonds_of_the_added_Sn": "O at 2.03, O at 2.08, O at 2.20, O at 2.38 Å", "unpaired_electrons_tried_in_either_method": [0, 2], "starts": {"HSE06": 1, "r²SCAN": 31}, "largest_force_ev_per_angstrom": 0.015, "relaxed_positions_of_atoms_that_moved_over_0.15_angstrom": {"O2": [0.36, 4.55, 8.84], "O3": [2.68, 1.84, 3.97], "O7": [5.28, 0.2, 3.2], "O8": [6.28, 8.82, 4.33], "O9": [2.12, 9.22, 10.41], "O10": [4.21, 2.77, 9.97], "O11": [0.49, 1.04, 2.28], "O13": [2.36, 1.68, 0.51], "O15": [4.65, 7.56, 9.29], "O26": [4.77, 7.64, 2.55], "O33": [10.0, 3.11, 2.02], "O37": [9.16, 8.94, 10.51], "O47": [3.86, 7.73, 4.91], "O48": [4.48, 10.43, 11.04], "O52": [3.01, 10.19, 2.75], "O55": [4.74, 5.33, 3.46], "O60": [2.64, 7.6, 7.56], "O65": [9.46, 6.25, 8.9], "O69": [4.11, 2.85, 2.15], "O72": [5.14, 4.8, 0.24], "Zr79": [3.73, 0.79, 1.94], "Zr84": [1.01, 6.52, 8.64], "Zr86": [11.14, 9.5, 10.41], "Zr89": [4.27, 6.34, 7.69], "Zr94": [1.06, 0.68, 4.25], "Zr100": [2.71, 0.17, 9.94], "Zr106": [4.35, 9.63, 4.22]}}]}